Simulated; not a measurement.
{"formula": "BiAl2S4", "space_group": "P4/nnc", "property": "electric field gradients and quadrupole couplings", "method": {"name": "r²SCAN", "program": "dft", "known_error": "In our tests on 74 crystals, 83 quadrupole couplings of various elements lay typically 10% from the measured ones, and within 25% four times in five, though small ones can be far off."}, "notes": ["The gradients are for atoms at rest. Vzz is the tensor's principal value of largest size. A coupling is the size of eQVzz/h, for the isotope's tabulated quadrupole moment Q (Stone, IAEA, INDC(NDS)-0833, 2021, and for Bi arXiv:2503.19488). A site's number counts its element's sites in the structure's order. The gradients are calculated with harder PAW data than usual, which can change the gradients at elements other than Bi by about a tenth.", "Spin–orbit coupling is left out, which can move the gradients at and beside Bi. In our tests it moved some heavy elements' by next to nothing, and Bi's in Bi₂Se₃ by over half.", "The remaining notes are on the crystal's structure and ground state.", "Without spin–orbit coupling, the gap in r²SCAN of a compound of Pb, Bi or Po can be far wider than the real one, as it is in PbTe and Bi₂Te₃.", "With spin–orbit coupling a gap in r²SCAN is usually too narrow, so it needn't be nearer the real one than the gap without."], "values": {"sites": {"Bi": {"Vzz_1e21_V_per_m2": -107, "asymmetry": 0.0, "Vzz_axis": "along c (towards a neighbouring Bi)", "isotope": "209Bi", "quadrupole_coupling_size_MHz": 1095, "highest_NQR_line_MHz": 182}, "Al1": {"Vzz_1e21_V_per_m2": -1.16, "asymmetry": 0.77, "isotope": "27Al", "quadrupole_coupling_size_MHz": 4.11, "highest_NQR_line_MHz": 1.13}, "Al2": {"Vzz_1e21_V_per_m2": -1.15, "asymmetry": 0.0, "isotope": "27Al", "quadrupole_coupling_size_MHz": 4.08, "highest_NQR_line_MHz": 1.22}, "S": {"Vzz_1e21_V_per_m2": -3.96, "asymmetry": 0.29, "isotope": "33S", "quadrupole_coupling_size_MHz": 6.65, "highest_NQR_line_MHz": 3.37}}}, "structure": {"origin_choice": 2, "cell": {"a": 7.62, "c": 11.948}, "sites": [["Bi", "4e", 0.25, 0.25, 0.1189], ["Al", "4c", 0.25, 0.75, 0.75], ["Al", "4d", 0.25, 0.75, 0], ["S", "16k", 0.0896, 0.5943, 0.6251]], "relaxed_in": "r²SCAN", "starting_structure": "a calculated one from the Materials Project"}, "ground_state": {"method": "r²SCAN", "program": "dft", "energy_above_hull_meV_per_atom": 0, "magnetic_order": "none"}, "notes_on_the_results": {"notes": ["By Löwdin's projections, Bi's p orbital along the axis of Vzz holds 1.05 electrons, and the two across it 0.65 each on average. These counts move charge from anions to cations, so they compare only between sites with like neighbours, and to about 0.03 electron. They can explain a change of tens of percent in a gradient, but no smaller one."]}, "run_times": {"this_property": ["r²SCAN single point with electric field gradients (28 atoms, 64 k-points, 800 eV cutoff): 68 s on 4 vCPUs (AMD EPYC).", "r²SCAN single point (28 atoms, 64 k-points): 30 s on 4 vCPUs (AMD EPYC).", "Together these used 6.5 vCPU-minutes."]}}